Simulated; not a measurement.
{"material": "amorphous SiO₂/largely crystalline HfO₂ with an oxide layer of 75% B and 25% Nb", "family": "dipole layers between amorphous silica and largely crystalline hafnia", "design": {"dopant": "Nb", "codopant": "B", "share": 75}, "added_cations_1e14_per_cm2": {"B": 5.44, "Nb": 1.81}, "method": "Learned potentials made this structure. NEP89 quenched the two films, and PET-MAD relaxed them, and then, with every mass set to 25 u, melted the middle of the stack at 5000 K, held it at 3200 K for 4.5 ps, cooled it to 1400 K in 9 ps and then to 100 K, and relaxed it. r²SCAN at 500 eV (PAW, Γ point, dipole correction) then relaxed it for up to 12 steps, towards 0.12 eV/Å. Atoms tagged 0 stayed where the potentials put them, and those tagged 2 moved as one body. The undoped stacks' and crystalline oxides' values were calculated beforehand in the DFT code, with the same PAW files. A threshold shift is the vacuum step of a blank, which is the same stack with a layer of HfO₂, less this stack's.", "check_against_measurements": "This method missed its check: for six elements, differences between mean shifts were 0.32 V off, where 0.25 was allowed and predicting no change gives 0.44. That supports a large change's direction, and not its size. The other quantities are unchecked. No measured shift was compared for B. No measured shift was compared for Nb.", "limits": "There is no silicon channel, gate metal or fixed charge, and the layer was put at the interface by hand. The potentials have no explicit long-range electrostatics. PET-MAD's energies favour large dipoles more than r²SCAN's do, so it probably exaggerates differences between layers. The slab's free faces can set its gap. The melt's height is fixed by an assumed volume for each oxide, which the added thickness mostly repeats.", "note": "This is one small glass. Its step scatters from glass to glass by 0.6 to 1.2 V, depending on the layer, so only the mean of many is a prediction. A state's shares are as the DFT code divides it among the atoms, and another division would give other shares.", "zero_of_the_shifts": "The blank only adds HfO₂ to HfO₂, which should shift nothing, yet its vacuum step lies 0.26 ± 0.05 V from that of the stack with no layer, for an unknown cause. So the zero of these shifts is unsure by about that much, and those from the blank were mostly more negative than the measured ones. This layer's mean shift is negative from the blank and positive from the stack with no layer, so the calculation doesn't show which way it moves a threshold.", "threshold_shift_of_all_cells_V": {"mean": -0.099, "standard_error": 0.079, "cells": 126, "mean_from_the_stack_with_no_layer": 0.168}, "r2SCAN": {"vacuum_step_hafnia_less_silica_eV": -2.034, "slab_gap_eV": 3.712, "highest_filled_state_shares": {"Si": 0.01, "O": 0.94, "Hf": 0.03, "B": 0.01, "Nb": 0.0}, "lowest_empty_state_shares": {"Si": 0.0, "O": 0.34, "Hf": 0.07, "B": 0.0, "Nb": 0.59}, "threshold_shift_V": -0.058, "largest_force_left_eV_per_angstrom": 0.096, "dopants": {"B": {"effective_coordination_number": 2.94, "oxygen_bond_angstrom": 1.369, "share_of_its_oxygens_on_Si": 0.39, "share_of_its_oxygens_on_Hf": 0.56}, "Nb": {"effective_coordination_number": 4.25, "oxygen_bond_angstrom": 1.877, "share_of_its_oxygens_on_Si": 0.25, "share_of_its_oxygens_on_Hf": 0.5}}, "Si_O_Si_bridges": 43, "oxygens_on_one_Si": 10, "O_O_bonds": 0}, "structure_from_the_learned_potentials": {"cell_angstrom": [10.5, 10.5, 29.0], "elements": "Si O Si Si Si O O O O Si O O Si O O O O O Si O O Si O O Si Si O Si O Si O O O O Si O O Si O Si O O O Si Si O Si Si Si O Si O O O Si O O O O O O O O Si O O O O O Si O O O Hf Hf Hf Hf Hf Hf O Hf O Hf O O O O O Hf Hf O O O O Hf O O O Hf O O O O O Hf O O O O Hf Hf Hf Hf O O O O O O O O Hf O Hf O O O Hf O O O O Hf O O O O Hf O Hf O O Hf O B O B Nb O O O Nb B O O O B B O O O O O B O O", "tags": "1111011000111011111000110010011000100100011110010011110001100100001101111212212111112121222112222111121212112122121122111121122111221122222212221111111111111111111111", "positions_angstrom": [[8.078, 9.344, 12.095], [7.508, 0.24, 11.542], [4.916, 8.867, 10.512], [2.544, 7.714, 9.504], [8.864, 7.868, 6.438], [9.13, 1.837, 12.51], [1.909, 7.338, 10.928], [5.533, 2.681, 6.775], [7.373, 4.471, 6.135], [2.384, 2.802, 8.991], [9.44, 9.435, 12.995], [9.216, 3.94, 10.36], [5.492, 8.241, 13.434], [10.433, 10.126, 8.666], [0.625, 0.919, 13.425], [8.844, 1.407, 9.824], [8.331, 8.367, 10.775], [2.98, 1.501, 9.77], [7.618, 7.615, 9.478], [9.747, 3.645, 5.486], [7.304, 3.575, 8.579], [9.928, 2.061, 5.867], [4.827, 8.076, 11.934], [6.126, 6.894, 14.161], [4.35, 5.27, 8.895], [6.373, 3.944, 7.286], [3.454, 9.014, 9.777], [0.784, 9.171, 7.654], [3.167, 4.187, 8.776], [1.64, 6.216, 12.048], [0.356, 5.428, 11.483], [6.188, 0.344, 5.757], [8.029, 0.079, 7.602], [1.421, 7.861, 8.34], [0.218, 3.916, 10.945], [2.064, 2.247, 7.528], [4.922, 0.519, 8.109], [5.621, 3.494, 10.969], [10.311, 8.581, 6.517], [8.949, 4.845, 6.268], [3.718, 6.763, 8.975], [8.414, 7.438, 16.025], [5.74, 10.279, 16.23], [8.461, 4.618, 9.118], [4.531, 1.018, 9.606], [1.906, 10.106, 6.971], [2.13, 1.106, 6.394], [8.118, 1.695, 11.257], [5.07, 1.144, 6.609], [5.334, 5.141, 7.627], [3.554, 4.167, 13.13], [5.112, 10.472, 10.687], [5.249, 2.424, 9.832], [7.815, 6.008, 9.662], [7.746, 10.481, 5.996], [3.649, 1.097, 5.811], [9.071, 6.394, 5.763], [5.259, 4.92, 10.24], [3.948, 5.138, 14.381], [9.815, 1.931, 7.496], [0.899, 1.515, 5.396], [4.801, 3.486, 12.367], [9.45, 4.824, 7.825], [9.256, 0.728, 8.434], [8.181, 7.773, 7.923], [7.981, 8.925, 5.556], [2.823, 5.109, 12.041], [7.093, 2.948, 11.387], [8.751, 1.072, 5.279], [0.006, 10.045, 14.057], [6.075, 8.158, 9.592], [1.068, 3.339, 9.72], [0.014, 8.835, 17.83], [7.006, 9.145, 23.292], [3.78, 10.066, 15.941], [8.756, 6.561, 22.193], [5.254, 1.309, 22.19], [3.634, 5.078, 19.665], [5.254, 6.558, 22.194], [7.071, 3.549, 17.878], [6.966, 5.139, 19.555], [6.839, 0.994, 17.975], [8.908, 2.418, 18.468], [2.862, 5.844, 17.882], [1.753, 10.44, 23.661], [5.404, 3.842, 19.796], [0.009, 5.152, 21.714], [1.748, 6.013, 20.078], [0.006, 9.148, 23.293], [1.754, 6.559, 22.197], [0.002, 10.402, 21.709], [1.687, 0.944, 19.829], [3.258, 8.909, 17.616], [3.503, 10.397, 21.706], [0.006, 3.895, 23.295], [7.006, 2.422, 21.902], [1.753, 2.746, 23.718], [5.232, 6.285, 20.057], [8.788, 7.67, 18.15], [1.434, 6.789, 13.532], [8.741, 6.394, 20.019], [8.756, 7.996, 23.72], [10.255, 0.874, 17.815], [5.254, 10.438, 23.663], [6.975, 10.124, 19.664], [0.006, 7.678, 21.902], [0.626, 2.938, 12.164], [3.752, 0.937, 17.93], [8.753, 10.438, 23.667], [3.552, 10.001, 19.467], [8.756, 1.31, 22.192], [3.506, 9.145, 23.291], [0.058, 10.053, 19.563], [1.755, 7.999, 23.721], [5.297, 1.132, 20.067], [5.297, 9.109, 19.637], [7.007, 10.395, 21.707], [3.504, 7.671, 21.905], [1.775, 8.843, 19.683], [8.762, 8.996, 19.772], [1.912, 7.22, 15.831], [5.152, 2.419, 18.44], [0.005, 2.43, 21.9], [1.841, 2.061, 17.956], [2.289, 3.065, 16.194], [7.006, 7.672, 21.903], [8.752, 5.188, 23.664], [1.688, 7.612, 17.928], [8.781, 1.055, 20.006], [8.668, 3.91, 19.79], [5.255, 2.746, 23.717], [3.501, 5.145, 21.711], [10.399, 5.099, 19.606], [8.784, 2.897, 16.478], [7.003, 5.146, 21.709], [3.504, 2.422, 21.903], [5.253, 5.187, 23.667], [3.504, 3.894, 23.294], [8.757, 2.746, 23.72], [1.752, 1.311, 22.189], [3.158, 3.23, 18.962], [5.255, 7.997, 23.717], [7.005, 3.894, 23.292], [1.755, 5.189, 23.674], [2.808, 2.448, 15.056], [7.22, 6.298, 17.91], [6.68, 10.323, 17.154], [6.911, 6.443, 15.834], [2.641, 3.055, 13.832], [5.044, 6.61, 16.495], [3.552, 1.321, 15.105], [3.797, 5.293, 16.26], [1.513, 7.654, 14.599], [9.924, 10.448, 15.555], [7.303, 4.603, 15.677], [1.603, 0.359, 16.586], [10.472, 1.889, 12.714], [7.713, 3.675, 16.597], [10.417, 6.335, 18.042], [7.387, 9.281, 17.686], [4.382, 8.906, 14.399], [6.914, 8.955, 13.134], [0.312, 3.337, 18.606], [0.246, 0.267, 16.596], [1.206, 8.99, 14.371], [4.716, 3.891, 16.918]]}, "structure_after_r2SCAN": {"cell_angstrom": [10.5, 10.5, 29.0], "elements": "Si O Si Si Si O O O O Si O O Si O O O O O Si O O Si O O Si Si O Si O Si O O O O Si O O Si O Si O O O Si Si O Si Si Si O Si O O O Si O O O O O O O O Si O O O O O Si O O O Hf Hf Hf Hf Hf Hf O Hf O Hf O O O O O Hf Hf O O O O Hf O O O Hf O O O O O Hf O O O O Hf Hf Hf Hf O O O O O O O O Hf O Hf O O O Hf O O O O Hf O O O O Hf O Hf O O Hf O B O B Nb O O O Nb B O O O B B O O O O O B O O", "tags": "1111011000111011111000110010011000100100011110010011110001100100001101111212212111112121222112222111121212112122121122111121122111221122222212221111111111111111111111", "positions_angstrom": [[8.082, 9.277, 12.044], [7.494, 0.177, 11.526], [4.931, 8.873, 10.408], [2.551, 7.722, 9.483], [8.864, 7.868, 6.438], [9.119, 1.744, 12.521], [1.929, 7.329, 10.906], [5.533, 2.681, 6.775], [7.373, 4.471, 6.135], [2.384, 2.802, 8.991], [9.494, 9.316, 12.855], [9.182, 3.919, 10.334], [5.555, 8.071, 13.271], [10.433, 10.126, 8.666], [0.674, 0.825, 13.278], [8.855, 1.379, 9.838], [8.298, 8.312, 10.73], [3.006, 1.535, 9.802], [7.588, 7.597, 9.431], [9.747, 3.645, 5.486], [7.304, 3.575, 8.579], [9.928, 2.061, 5.867], [4.915, 7.984, 11.77], [6.231, 6.675, 13.864], [4.35, 5.27, 8.895], [6.373, 3.944, 7.286], [3.444, 9.032, 9.734], [0.784, 9.171, 7.654], [3.167, 4.187, 8.776], [1.641, 6.134, 11.93], [0.318, 5.409, 11.395], [6.188, 0.344, 5.757], [8.029, 0.079, 7.602], [1.421, 7.861, 8.34], [0.181, 3.881, 10.901], [2.064, 2.247, 7.528], [4.922, 0.519, 8.109], [5.67, 3.469, 10.901], [10.311, 8.581, 6.517], [8.949, 4.845, 6.268], [3.718, 6.763, 8.975], [8.566, 7.248, 15.705], [5.776, 10.111, 15.964], [8.45, 4.621, 9.1], [4.542, 1.028, 9.597], [1.906, 10.106, 6.971], [2.13, 1.106, 6.394], [8.109, 1.632, 11.262], [5.07, 1.144, 6.609], [5.334, 5.141, 7.627], [3.529, 4.065, 12.935], [5.112, 10.466, 10.666], [5.306, 2.416, 9.753], [7.772, 5.994, 9.635], [7.746, 10.481, 5.996], [3.649, 1.097, 5.811], [9.071, 6.394, 5.763], [5.281, 4.911, 10.223], [3.925, 5.087, 14.138], [9.815, 1.931, 7.496], [0.899, 1.515, 5.396], [4.813, 3.392, 12.262], [9.45, 4.824, 7.825], [9.256, 0.728, 8.434], [8.181, 7.773, 7.923], [7.981, 8.925, 5.556], [2.779, 4.979, 11.836], [7.112, 2.903, 11.381], [8.751, 1.072, 5.279], [0.098, 9.916, 13.864], [6.07, 8.198, 9.45], [1.043, 3.309, 9.691], [0.137, 8.647, 17.572], [7.104, 8.946, 22.985], [3.806, 9.87, 15.717], [8.854, 6.362, 21.886], [5.351, 1.11, 21.884], [3.754, 4.864, 19.376], [5.352, 6.36, 21.887], [7.181, 3.364, 17.545], [7.074, 4.951, 19.232], [6.948, 0.804, 17.665], [8.995, 2.218, 18.171], [3.002, 5.675, 17.62], [1.851, 10.241, 23.354], [5.521, 3.643, 19.47], [0.107, 4.954, 21.407], [1.84, 5.847, 19.761], [0.103, 8.949, 22.986], [1.852, 6.36, 21.89], [0.099, 10.203, 21.402], [1.795, 0.758, 19.572], [3.385, 8.709, 17.434], [3.6, 10.198, 21.4], [0.103, 3.697, 22.988], [7.104, 2.224, 21.596], [1.85, 2.547, 23.411], [5.342, 6.081, 19.742], [8.902, 7.487, 17.828], [1.465, 6.619, 13.442], [8.838, 6.202, 19.713], [8.854, 7.798, 23.413], [10.349, 0.671, 17.586], [5.352, 10.239, 23.356], [7.081, 9.933, 19.354], [0.104, 7.479, 21.596], [0.563, 2.915, 12.133], [3.852, 0.749, 17.634], [8.85, 10.24, 23.36], [3.676, 9.828, 19.199], [8.854, 1.111, 21.885], [3.603, 8.947, 22.984], [0.157, 9.854, 19.303], [1.852, 7.8, 23.414], [5.393, 0.947, 19.752], [5.413, 8.92, 19.381], [7.104, 10.197, 21.4], [3.602, 7.473, 21.598], [1.867, 8.668, 19.465], [8.853, 8.805, 19.464], [2.031, 7.168, 15.662], [5.254, 2.231, 18.107], [0.102, 2.231, 21.593], [1.93, 1.866, 17.702], [2.356, 2.806, 15.961], [7.104, 7.473, 21.597], [8.85, 4.989, 23.357], [1.802, 7.42, 17.752], [8.861, 0.872, 19.721], [8.752, 3.718, 19.485], [5.353, 2.547, 23.41], [3.599, 4.946, 21.404], [10.49, 4.902, 19.299], [8.889, 2.646, 16.163], [7.1, 4.947, 21.402], [3.602, 2.224, 21.596], [5.35, 4.988, 23.36], [3.601, 3.695, 22.987], [8.854, 2.548, 23.413], [1.85, 1.112, 21.882], [3.267, 3.029, 18.678], [5.353, 7.798, 23.41], [7.103, 3.695, 22.985], [1.852, 4.99, 23.367], [2.849, 2.232, 14.8], [7.369, 6.09, 17.579], [6.757, 10.133, 16.843], [7.076, 6.239, 15.513], [2.663, 2.925, 13.629], [5.229, 6.475, 16.232], [3.555, 1.08, 14.784], [3.948, 5.206, 16.008], [1.606, 7.553, 14.426], [10.01, 10.232, 15.369], [7.452, 4.401, 15.352], [1.7, 0.112, 16.391], [10.465, 1.821, 12.656], [7.84, 3.458, 16.267], [10.525, 6.144, 17.75], [7.469, 9.083, 17.365], [4.404, 8.626, 14.249], [6.948, 8.879, 13.116], [0.399, 3.143, 18.324], [0.343, 0.029, 16.399], [1.333, 8.884, 14.122], [4.805, 3.734, 16.608]]}, "run_times": ["melt and quench of 2 cells with the learned potential PET-MAD, 64 runs (166 atoms): 2,622 to 7,358 s each on 4 vCPUs (AMD EPYC, Intel Xeon).", "r²SCAN relaxation, 128 runs (166 atoms): 108 to 1,376 s each on 16 vCPUs (AMD EPYC, Intel Xeon).", "HSE06 single point, 4 runs (166 atoms): 600 to 848 s each on 16 vCPUs (AMD EPYC, Intel Xeon)."]}